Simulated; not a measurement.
{"title": "Diffusion of Mg through Mo₃Al, by Mo vacancies", "series": ["Guests in Mo₃Al, on the Mo site", "Mg in intermetallic compounds, on a host atom's site"], "method": "Plane-wave PAW DFT in our DFT code, in a neutral periodic cell of the ideal crystal, of fixed size, at 0 K, with no zero-point energy or spin–orbit coupling. The learned potential PET-MAD-S 1.6 proposed starting structures, and gives none of the values. r²SCAN relaxed them with quicker settings: a 2×2×2 k-mesh, a smearing of 0.2 eV, coarser grids, larger cores for a host's late metals, and plane waves that fade out around 390 eV. r²SCAN's energies are single points at those structures, on a 5×5×5 mesh (interpolated from a coarser one) with that cutoff at 450 eV and a search for lower electronic and magnetic states, and are extrapolated from a smearing of 0.1 eV to none. PBEsol, RPBE and optB86b-vdW gave single points on the coarse mesh, with spin only where r²SCAN has moments and with those structures stretched to each one's own lattice, and take r²SCAN's correction for the mesh.", "search": "The potential found 12 forms and tried 71 paths between them. r²SCAN then made 13 relaxations, screened the saddles that could matter by single points, and made 4 climbing-image elastic bands, from bent starts. No saddle's vibrations were calculated. The search allows one vacancy, within 4.7 Å of the guest, and at most one host atom on a wrong site, so it leaves out clusters of vacancies. This is diffusion through the perfect lattice, while in a real film grain boundaries are often much faster.", "definitions": "The migration barrier is the highest saddle of the lowest path found on which the guest can travel without end, over the defect's lowest form. The pair has to travel as a whole, so the vacancy must also get round the guest, or leave it and come back. A binding energy is positive where the two attract. The activation energies are the highest saddle over the lone guest on its site, with and without the cost of making the vacancy, and hold at low temperature while few guests are paired. But where a vacancy costs less than the binding energy, most guests on these sites are paired in equilibrium, so the one with equilibrium vacancies counts from the pair, and equals the migration barrier. Clusters aren't allowed for. A guest that prefers another sort of site has to pay that difference too. A removed host atom goes to a reservoir at either of two limits. Each is where the host meets that pure element (body-centred cubic Mo; face-centred cubic Al) or, if that comes first, where the other element's vacancies cost nothing. Each method has its own limits, which are named as in r²SCAN. These are outer bounds, which ignore antisites, the host's other compounds and any that the guest would form. A relaxation volume is by how much the defect would swell a free crystal, and directions are on the conventional cell's three axes.", "known_errors": "Against measurements, the main method's activation energies with equilibrium vacancies, taken at a pure element's chemical potential or midway between the two and not at these records' narrower limits, were 51% off on average (2.25 eV, and at worst 101% too high, for Mo in MoSi₂) for 10 cases in TiC, ZrC, NbC, NiAl, MoSi₂, TiSi₂, CoSi₂ and TiN, and 9 were too high. That misses our mark for the values. The other functionals erred alike. The cell's size and the search's limits explain a part. The rest, which wasn't tested, is probably that real samples are off stoichiometry, and diffuse by clusters of defects or along boundaries. So diffusion in a real film may be many decades faster. The barrier wasn't checked apart from the other terms. In tests, a final mesh 1.6 times as dense moved 9 barriers by 0.01 eV on average (0.4% of their size, and 0.03 eV at most), and 21 vacancies' formation energies by 0.03 eV on average (1.4% of their size, and 0.13 eV at most). Cells of twice the size moved 14 barriers by 0.09 eV on average (3.0% of their size, and 0.39 eV at most), and 12 vacancies' formation energies by 0.07 eV on average (2.3% of their size, and 0.29 eV at most). VASP in our DFT code's place moved 7 barriers by 0.01 eV on average (0.3% of their size, and 0.02 eV at most), and 4 vacancies' formation energies by 0.01 eV on average (0.3% of their size, and 0.02 eV at most). The search can miss a lower path or form. Of 53 routes that a test searched again, twice as hard and with other potentials, 4 ended with a saddle or a resting form over 0.1 eV lower, and 2 with one that much higher, by up to 23% of the barrier. Binding energies are less sure in proportion. The denser mesh moved 7 of them by 0.03 eV on average (9% of their size, and 0.06 eV at most), and the larger cells moved 10 by 0.04 eV (10%, and 0.14 eV at most).", "doubts": ["Some of these results are doubtful; see the notes after them."], "host": {"name": "Mo₃Al", "structure": "Cr₃Si type (A15)", "space_group": "Pm-3n (223)", "r²SCAN lattice constants, Å": [4.947, 4.947, 4.947], "r²SCAN bulk modulus, GPa": 235, "supercell": "128 sites, at least 13.99 Å from their images", "formation energy, eV per atom": {"r²SCAN": -0.26, "PBEsol": -0.24, "RPBE": -0.23, "optB86b-vdW": -0.23}, "r²SCAN mean Bader charges, e": {"Mo": -0.39, "Al": 1.18}, "r²SCAN chemical potentials, in eV from the pure elements'": {"Mo-rich": {"Mo": 0.0, "Al": -1.03}, "Al-rich": {"Mo": -0.34, "Al": 0.0}}}, "values": {"migration barrier, eV": {"r²SCAN": 3.86, "PBEsol": 3.85, "RPBE": 3.61, "optB86b-vdW": 3.69}, "vacancy's formation energy, eV": {"against pure Mo": {"r²SCAN": 3.36, "PBEsol": 3.35, "RPBE": 3.05, "optB86b-vdW": 3.2}, "Mo-rich": {"r²SCAN": 3.36, "PBEsol": 3.35, "RPBE": 3.05, "optB86b-vdW": 3.2}, "Al-rich": {"r²SCAN": 3.02, "PBEsol": 3.03, "RPBE": 2.74, "optB86b-vdW": 2.9}}, "activation energy with equilibrium vacancies, eV": {"Mo-rich": {"r²SCAN": 6.15, "PBEsol": 6.09, "RPBE": 5.62, "optB86b-vdW": 5.83}, "Al-rich": {"r²SCAN": 5.81, "PBEsol": 5.77, "RPBE": 5.31, "optB86b-vdW": 5.53}}, "binding energy of the lowest pair, eV": {"r²SCAN": 1.07, "PBEsol": 1.11, "RPBE": 1.04, "optB86b-vdW": 1.06}, "activation energy at a fixed concentration of vacancies, eV": {"r²SCAN": 2.79, "PBEsol": 2.74, "RPBE": 2.57, "optB86b-vdW": 2.62}, "r²SCAN binding energy of a pair 4.63 Å apart, partly with the quicker settings, eV": -0.01, "the path's highest hop that moves the guest": {"in which": "the guest moves 3.07 Å", "its top over the lowest pair, eV": {"r²SCAN": 2.49, "PBEsol": 2.47, "RPBE": 2.32, "optB86b-vdW": 2.38}}, "directions": "That barrier is for travel along [0 1 0] or any equivalent. A vacancy that goes further than 4.7 Å from the guest wasn't tried, and might open more directions at that barrier.", "migration barrier in all three dimensions (an upper bound), eV": {"r²SCAN": 4.07, "PBEsol": 4.14, "RPBE": 3.84, "optB86b-vdW": 3.94}, "agreement": "r²SCAN, PBEsol, RPBE and optB86b-vdW put the migration barrier from 3.61 to 3.86 eV, a spread of 6% of r²SCAN's value."}, "rates": {"about": "Each is log₁₀ of a rate in s⁻¹, as ν exp(−E/kT) with that functional's energy. ν is 4.3 THz, the frequency in a sine-shaped well of the limiting hop's r²SCAN height, length and mass. That leaves out the entropy and the number of equivalent hops, which can add two or more decades, and an error of 0.1 eV is 0.75 decades at 400 °C.", "one pair's passages over the highest saddle": {"100 °C": {"r²SCAN": -39.5, "PBEsol": -39.4, "RPBE": -36.1, "optB86b-vdW": -37.2}, "400 °C": {"r²SCAN": -16.2, "PBEsol": -16.2, "RPBE": -14.4, "optB86b-vdW": -15.0}, "800 °C": {"r²SCAN": -5.5, "PBEsol": -5.5, "RPBE": -4.3, "optB86b-vdW": -4.7}}}, "the lowest form, in r²SCAN": {"form": "The guest is on a site of Mo, 0.32 Å from its centre. Empty site: Mo (2.2 Å from the guest).", "guest's nearest atoms' distances, Å": {"Al": [2.7, 2.7, 2.9, 2.9], "Mo": [2.8, 2.99, 2.99, 2.99, 2.99, 3.17, 3.17, 3.17, 3.17]}, "guest's Bader charge, e": 1.57, "guest's Bader volume, Å³": 5.8, "guest's moment, μB": 0.0, "relaxation volume, Å³": -0.5, "atoms around the guest (x y z from it, Å)": "Al -0.96 0.00 -2.52; Al -0.96 0.00 2.52; Mo 2.80 0.00 0.00; Al 1.55 2.45 0.00; Al 1.55 -2.45 0.00; Mo -0.91 2.56 1.23; Mo -0.91 2.56 -1.23; Mo -0.92 -2.56 -1.23; Mo -0.92 -2.56 1.23; Mo 1.56 1.23 -2.47; Mo 1.56 -1.24 -2.47; Mo 1.56 -1.23 2.47; Mo 1.56 1.24 2.47"}, "the highest saddle, in r²SCAN": {"on a hop in which": "an atom of Mo moves 3.18 Å", "that atom's nearest atoms' distances, Å": {"Al": [2.43, 2.53], "Mo": [2.48, 2.48, 3.03], "Mg": [2.62]}, "guest's nearest atoms' distances, Å": {"Mo": [2.59, 2.62, 2.95, 2.95, 2.98, 3.06, 3.08, 3.14, 3.19], "Al": [2.69, 2.72, 2.89, 2.89]}, "guest's Bader charge, e": 1.54, "guest's Bader volume, Å³": 5.3, "guest's moment, μB": 0.0, "relaxation volume, Å³": 2.5, "atoms around the guest (x y z from it, Å)": "Mo 2.58 -0.16 0.04; Mo -2.08 -1.39 0.76; Al 1.32 2.34 0.03; Al -1.23 -0.16 -2.43; Al -1.12 -0.02 2.66; Al 1.23 -2.62 0.05; Mo -1.18 2.41 -1.22; Mo -1.19 2.39 1.26; Mo 1.29 1.09 -2.46; Mo 1.34 1.11 2.52; Mo 1.29 -1.39 -2.43; Mo 1.29 -1.38 2.51; Mo -1.25 -2.69 -1.17"}, "path": {"about": "Energies here are r²SCAN's with the quicker settings, over form A, which is the lowest with the final ones. These hops can be repeated without end, and each round advances the guest by 2.47 Å along [0 1 0] on average.", "forms": {"A": {"energy, eV": 0.0, "form": "The guest is on a site of Mo, 0.32 Å from its centre. Empty site: Mo (2.2 Å from the guest)."}, "B": {"energy, eV": 0.88, "form": "The guest is on a site of Mo, 0.03 Å from its centre. Empty site: Mo (3.0 Å from the guest)."}}, "hops": [{"from": "A", "to": "B", "in which": "an atom of Mo moves 3.18 Å", "top, eV": 3.79}, {"from": "B", "to": "B", "in which": "the guest moves 3.07 Å", "top, eV": 2.51}, {"from": "B", "to": "A", "in which": "an atom of Mo moves 3.18 Å", "top, eV": 3.79}]}, "notes_on_the_results": {"doubts": ["A host atom's hop limits the path, and atoms can take wrong sites well under its top. Cycles with two host atoms on wrong sites weren't tried, so the barrier is an upper bound."]}, "run_times": ["r²SCAN relaxation of the perfect supercell, in our DFT code (128 atoms): 73 s on 16 vCPUs (AMD EPYC).", "r²SCAN single points at the full cutoff, on the fine mesh with a search for lower electronic states, and on the coarse mesh, in our DFT code, 7 runs (127 to 128 atoms): 38 to 55 s each on one H100.", "single points in PBEsol, RPBE, optB86b-vdW, in our DFT code, 4 runs (127 to 128 atoms): 11 to 39 s each on one H100.", "relaxations of a reference crystal or molecule in each functional, in our DFT code, 8 runs (1 to 8 atoms): 5 to 21 s each on 8 vCPUs (AMD EPYC).", "a search for forms and paths with the learned potential PET-MAD-S 1.6, which only proposes structures (127 atoms): 1,190 s on 8 vCPUs (AMD EPYC).", "a stretch of the search for the lowest path, which is many r²SCAN relaxations and elastic bands, in our DFT code (127 atoms): 136 s on one H100.", "a search for single sites' forms with the learned potential PET-MAD-S 1.6, which only proposes structures, 2 runs (127 to 128 atoms): 75 to 300 s each on 4 vCPUs (AMD EPYC).", "r²SCAN relaxations of one site, in our DFT code, 2 runs (127 to 128 atoms): 227 to 239 s each on 8 vCPUs (AMD EPYC, Intel Xeon 6975P-C)."]}